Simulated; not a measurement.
{"fragment": "(CH3)3CNH2", "formula": "C4H11N", "covered_by": "Br*, 6 in the cell, or 5.3 a nm²", "face": "Mo(110)", "about": "Part of a network of reactions for the thermal atomic layer deposition of Mo on itself. The slab was cut from the crystal at rev-vdW-DF2's lattice (a = 3.149 Å), and is 6.7 Å thick, with its lowest 50% of atoms held. In rev-vdW-DF2's tests of this slab with Cl, CO and an adatom, a finer k-mesh than the energies' moved an energy of adsorption by up to 0.03 eV (1.5%), a wider cell (where the site was the same) by 0.02 eV (0.8%), and more held layers by 0.02 eV (0.9%), where the percentages are of those energies' mean size. ", "method": "Plane-wave PAW DFT in our DFT code. rev-vdW-DF2 made the structures and vibrations, from starts that learned potentials proposed, and r²SCAN+rVV10, optB88-vdW and RPBE are single points on those structures. optB88-vdW is close kin to rev-vdW-DF2, so their agreement shows little. RPBE has no dispersion, so it binds large fragments too weakly, to the slab and to each other. A star marks what is adsorbed. Energies are electronic, with no zero-point energy unless they say so. PET-MAD ran with D3 dispersion. The slab is Mo64, with its lowest 32 atoms held, in a cell of 1.12 nm² by 25 Å, with a dipole correction. Its k-mesh is 2×2 shifted for structures and 3×3 for energies, which are extrapolated from a Gaussian smearing of 0.2 eV. Each energy had a search for lower electronic states. rev-vdW-DF2's also tested for a magnet, and the other methods have spin only where it found one. In a bond or a structure the slab's atoms are marked (s) and the layer's (l), and z is from the slab's highest atom under the layer alone. Atoms count as bonded within 1.22 times the sum of their covalent radii plus 0.1 Å, and hollows of different stacking aren't told apart. Wavenumbers are with the slab held still, so by the reduced mass the stretch of a bond to one of its atoms is too low, by up to about half where that atom is much the lighter. The layer is held still too, so the stretch of a heavy atom's bond to one of its light atoms can be several times too low. The layer's copies are spectators, and whatever the equation names is added to them. Every structure has that same count, which stay whole on the slab but are arranged anew, and its energy is taken against the layer alone, as its own search arranged it, which needn't be the lowest way. What is added can squeeze the spectators into the rest of a small cell, which can cost more than on a wide face at this coverage. Only a metal atom that is added, bare or in a complex, may bond to spectators, and not if one of its ligands is their like. Any other bond to one counts as another species, and so as another step. Whether such a layer would form, or last at a process's temperature, isn't tested here.", "the_layer_alone_in_rev-vdW-DF2": {"copies_by_their_bonds": {"Br to 3 Mo": 6}}, "known_errors": ["Against 9 binding energies of H, O and small molecules on Ru, Rh and Ir, derived from measurements, the mean absolute error was 0.33 eV (29% of the mean size) in rev-vdW-DF2, 0.49 (43%) in r²SCAN+rVV10, 0.33 (29%) in optB88-vdW and 0.29 (25%) in RPBE. In rev-vdW-DF2, all of them were too strong. RPBE's error is mostly that of NH₃ and two alkanes, which it binds too weakly or not at all. In rev-vdW-DF2, 7 differences between them of over 0.2 eV (0.61 on average) were 25% off, and 100% had the right sign. So rev-vdW-DF2 missed our pass mark (0.2 eV and 25%, with differences under 50% off and 85% right in sign). Trends between faces are barely tested. No measured case had a halogen, a precursor or a large ligand, or was on Mo or a compound.", "That check is of clean faces. Among spectators only two values were checked, water's binding among O on Ru and CO's barrier to burning among O on Rh (with 0.44 of a layer, against the measured 0.5), and the mean absolute error was 0.18 eV (20% of the mean size) in rev-vdW-DF2, 0.33 (37%) in r²SCAN+rVV10, 0.18 (21%) in optB88-vdW and 0.27 (30%) in RPBE. These are too few for a pass.", "A lower arrangement may exist. A fragment that is no step's reactant has seldom had such a start.", "Of 161 random states and tops on covered faces, a search twice as long from another seed found one lower by over 0.1 eV for 29 (18%), by 1.12 eV at most, and only a higher one for 25. It found one for 1 of the 2 that had none.", "In 14 random cases with no spin in the narrower cells, VASP's r²SCAN+rVV10 gave the saddles' heights over their two ends within 0.008 eV of this program's on average (1.0% of their mean size), and 0.04 eV at worst."], "search": "The learned potential PET-MAD relaxed 72 starts, and then 32 changes to the lowest. Another learned potential relaxed the lowest again. DFT relaxed 4 of the proposed structures.", "reaction": "(CH3)3CNH2(g) → (CH3)3CNH2*", "its_energy_eV": {"covered": {"rev-vdW-DF2": -0.95, "r²SCAN+rVV10": -1.1, "optB88-vdW": -1.07, "RPBE": 0.29, "range": "1.39 eV, 163% of their mean size (0.15 eV without RPBE)", "signs": "differ, but only by RPBE's"}, "clean": {"rev-vdW-DF2": -1.34, "r²SCAN+rVV10": -1.49, "optB88-vdW": -1.4, "RPBE": -0.36}}, "rise_from_the_clean_face_eV": {"rev-vdW-DF2": 0.39, "r²SCAN+rVV10": 0.39, "optB88-vdW": 0.33, "RPBE": 0.65, "range": "0.32 eV, 73% of their mean size (0.06 eV without RPBE)", "signs": "agree"}, "in_rev-vdW-DF2": {"bonded": "N to 1 Mo", "bonded_on_the_clean_face": "N to 1 Mo", "bonds_to_the_slab_Å": {"N14–Mo(s)": [2.36]}, "own_bonds_Å": {"C1–C5": 1.52, "C5–C6": 1.54, "C5–C10": 1.52, "C5–N14": 1.51}, "bader_charge_e": 0.04, "bader_charges_e": {"C1": 0.02, "C5": 0.31, "C6": 0.01, "C10": 0.01, "N14": -1.02}, "work_function_eV": {"the_layer_alone": 4.43, "with_it": 3.88}, "wavenumbers_cm-1": "74 79 101 110 120 170 222 277 294 318 366 401 428 490 542 730 855 910 920 941 996 1000 1093 1118 1178 1248 1313 1351 1354 1380 1419 1425 1429 1441 1455 1459 1548 2932 2941 2948 2997 3007 3011 3016 3026 3029 3265 3324", "to_the_nearest_spectators_Å": ["H3–Br(l) 2.83", "H15–Br(l) 2.84", "H12–Br(l) 2.85"], "structure_Å": "C1 0.00 0.00 3.95; H2 -0.83 -0.72 4.00; H3 0.67 -0.29 3.14; H4 0.55 -0.06 4.90; C5 -0.53 1.41 3.74; C6 -1.57 1.75 4.82; H7 -2.41 1.04 4.80; H8 -1.11 1.71 5.82; H9 -1.98 2.76 4.67; C10 0.60 2.44 3.76; H11 1.29 2.28 2.92; H12 0.20 3.46 3.68; H13 1.16 2.36 4.70; N14 -1.24 1.46 2.40; H15 -1.73 2.36 2.36; H16 -1.99 0.76 2.45; Mo(s) -0.68 1.27 0.11; Br(l) 3.20 0.34 2.02; Br(l) -4.56 2.30 2.05; Br(l) -1.11 5.41 2.07"}, "run_times": ["a search for a fragment's layers with the learned potential PET-MAD (78 atoms): 1,186 s on 16 vCPUs (AMD EPYC).", "anneals by molecular dynamics, and relaxations with a learned potential, and not DFT (70 atoms): 137 s on one shared H100.", "relaxations with a learned potential, and not DFT, 2 runs (70 to 86 atoms): 1 to 3 s each on one shared H100.", "rev-vdW-DF2 relaxation of a slab in our DFT code, 9 runs (70 to 86 atoms): 35 to 164 s each on 16 vCPUs (AMD EPYC, Intel Xeon).", "rev-vdW-DF2 single point on a slab in our DFT code, with a search for lower electronic states, 4 runs (70 to 86 atoms): 18 to 619 s each on 16 vCPUs (AMD EPYC, Intel Xeon).", "a search for a fragment's poses with the learned potential PET-MAD (80 atoms): 191 s on 16 vCPUs (AMD EPYC).", "a search for a fragment's poses among spectators with the learned potential PET-MAD (86 atoms): 469 s on 16 vCPUs (Intel Xeon).", "r²SCAN+rVV10 single point on a slab in our DFT code, with a search for lower electronic states, 2 runs (70 to 86 atoms): 139 to 520 s each on 16 vCPUs (AMD EPYC, Intel Xeon).", "optB88-vdW single point on a slab in our DFT code, with a search for lower electronic states, 2 runs (70 to 86 atoms): 65 to 102 s each on 16 vCPUs (Intel Xeon).", "RPBE single point on a slab in our DFT code, with a search for lower electronic states, 2 runs (70 to 86 atoms): 48 to 93 s each on 16 vCPUs (Intel Xeon).", "rev-vdW-DF2 force constants of an adsorbate by finite differences in our DFT code, 3 runs (86 atoms): 486 to 906 s each on 16 vCPUs (AMD EPYC, Intel Xeon)."]}